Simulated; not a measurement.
{"formula": "EuGd2O4", "space_group": "Fd-3m", "property": "band gap", "method": {"name": "HSE06, without phonons or spin–orbit coupling", "program": "our DFT code", "known_error": "In our tests on three rock-salt chalcogenides of divalent europium, HSE06's gap was 1 to 1.5 eV narrower than the measured one, and we have no test on its other compounds."}, "notes": ["With divalent europium this gap depends on the code: VASP's is usually about 0.3 eV narrower than our DFT code's.", "HSE06 with spin–orbit coupling isn't set up here for magnets.", "The remaining notes are on the crystal's structure and ground state.", "r²SCAN can make the volume of a compound of divalent Eu 5% too small.", "r²SCAN puts europium's filled 4f states too high, so the real gap may be much wider than r²SCAN's.", "r²SCAN can choose the wrong magnetic order, or give one to a crystal that really has none."], "caution": "The crystal's structure or ground state is in some doubt; see the notes after the results.", "values": {"band_gap_eV": 2.08, "gap_type": "indirect", "valence_top_at": "W", "conduction_bottom_at": "Γ", "least_direct_gap_eV": 2.18, "least_direct_gap_at": "Γ", "band_gap_with_spin_orbit_eV": null}, "structure": {"origin_choice": 2, "cell": {"a": 9.862}, "sites": [["Eu", "8a", 0.125, 0.125, 0.125], ["Gd", "16d", 0.5, 0.5, 0.5], ["O", "32e", 0.2647, 0.2647, 0.2647]], "relaxed_in": "r²SCAN", "starting_structure": "a calculated one from the Open Quantum Materials Database"}, "ground_state": {"method": "r²SCAN", "program": "our DFT code", "energy_above_hull_meV_per_atom": 36, "band_gap_eV": 0.75, "magnetic_order": "antiferromagnetic", "kind_of_order_is_decided_in_this_method": false}, "notes_on_the_results": {"notes": ["The remaining notes are on the crystal's structure and ground state.", "Another structure of this formula, one built by analogy with a form of EuY₂O₄, in space group Pnma, lies 12 meV per atom below the crystal.", "The magnetic order is undecided, since the lowest states are too close to rank with confidence.", "The gap depends on the order: in r²SCAN and on the same k-points, another state, with a net moment of 7.0 μB per formula unit, has a gap that is 0.15 eV narrower."]}, "run_times": {"this_property": ["Our DFT code, HSE06 single point with band energies (14 atoms, 3×3×3 k-mesh, bands at 5 k-points, spin-polarised): 78 s on 16 vCPUs (Intel Xeon)."]}}